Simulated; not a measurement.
{"formula": "Sc2Rh5BeB2", "space_group": "P4/mbm", "property": "electric field gradients and quadrupole couplings", "method": {"name": "r²SCAN", "program": "dft", "known_error": "In our tests on 74 crystals, 83 quadrupole couplings of various elements lay typically 10% from the measured ones, and within 25% four times in five, though small ones can be far off."}, "notes": ["The gradients are for atoms at rest. Vzz is the tensor's principal value of largest size. A coupling is the size of eQVzz/h, for the isotope's tabulated quadrupole moment Q (Stone, IAEA, INDC(NDS)-0833, 2021). A site's number counts its element's sites in the structure's order."], "caution": "Some of these results are doubtful; see the notes after them.", "structure": {"cell": {"a": 9.167, "c": 2.976}, "sites": [["Sc", "4g", 0.1753, 0.6753, 0], ["Rh", "2c", 0, 0.5, 0.5], ["Rh", "8j", 0.069, 0.2099, 0.5], ["Be", "2a", 0, 0, 0], ["B", "4g", 0.372, 0.872, 0]], "relaxed_in": "r²SCAN", "starting_structure": "a calculated one from the Materials Cloud three-dimensional crystals database, as copied in the data set Massive Atomic Diversity"}, "values": {"sites": {"Sc": {"Vzz_1e21_V_per_m2": -2.55, "asymmetry": 0.87, "isotope": "45Sc", "quadrupole_coupling_size_MHz": 13.6, "highest_NQR_line_MHz": 2.67}, "Rh1": {"Vzz_1e21_V_per_m2": -8.46, "asymmetry": 0.13}, "Rh2": {"Vzz_1e21_V_per_m2": -2.98, "asymmetry": 0.06}, "Be": {"Vzz_1e21_V_per_m2": 0.15, "asymmetry": 0.0, "isotope": "9Be", "quadrupole_coupling_size_MHz": 0.186, "highest_NQR_line_MHz": 0.093}, "B": {"Vzz_1e21_V_per_m2": 0.14, "asymmetry": 0.35, "Vzz_axis": "at right angles to c", "isotope": "11B", "quadrupole_coupling_size_MHz": 0.142, "highest_NQR_line_MHz": 0.072}}}, "ground_state": {"method": "r²SCAN", "program": "dft", "energy_above_hull_meV_per_atom": 0, "magnetic_order": "none"}, "notes_on_the_results": {"notes": ["By Löwdin's projections, B's p orbital along the axis of Vzz holds 0.88 electrons, and the two across it 0.86 each on average. These counts move charge from anions to cations, so they compare only between sites with like neighbours, and to about 0.03 electron. In our tests an imbalance of under 0.2 electron followed the gradient poorly.", "At Sc, Rh1, Rh2 and Be, a coarser mesh of k-points may change the gradient by up to a quarter, or by 0.04 × 10²¹ V/m² where it is small.", "Where the asymmetry is near 1, Vzz's sign and axis say little."]}, "run_times": {"this_property": ["r²SCAN single point with electric field gradients, 2 runs (20 atoms): 13 s (352 k-points) and 17 s (750 k-points) on 16 vCPUs (AMD EPYC).", "r²SCAN single point (20 atoms, 352 k-points): 14 s on 16 vCPUs (AMD EPYC).", "Together these used 12 vCPU-minutes."]}}